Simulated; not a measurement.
{"title": "The residual resistivity of Mo (bcc) with Zn on sites of Mo, 12.0 for each 100 of all its sites", "composition, at.%": {"Mo": 88.0, "Zn": 12.0}, "the perfect crystal": "Mo (bcc), Im-3m (229)", "series": ["The residual resistivity of Mo (bcc) with Zn on sites of Mo", "The residual resistivity of Mo (bcc) with defects, about 12 for each 100 of all the crystal's sites", "The residual resistivity of metals with Zn on sites of the host, about 12 for each 100 of all the crystal's sites"], "method": "The Kubo–Greenwood formula, summed by our own script on the levels and velocities of plane-wave PAW DFT in VASP 6.6.1, in r²SCAN, PBEsol and LDA, all on structures that PBEsol relaxed at 400 eV on 2×2×2 k-points. Each method has one self-consistent run on each cell, on 8 other inequivalent k-points, at 400 eV, with a Gaussian smearing of 0.1 eV and the PBE PAW datasets Zn and Mo. The runs have no spin, and no moments were tried. A periodic cell conducts perfectly by itself, so each one's conductivity, as a mean over directions, was summed with an added scattering rate η of 0.1 to 0.5 eV (a Lorentzian's half width), and fitted to 1/(ρ + aη) + cη. The result is the cells' mean ρ, and the extrapolation is our own. The atoms are at rest, so it leaves out phonons, as well as grain boundaries, surfaces, spin–orbit coupling and localisation beyond the cell.", "structures found by": "Three supercells of different shapes each had 200 Mo sites. In each, 24 random Mo atoms were replaced by Zn. Each cell was shaken and relaxed on the learned potential PET-MAD, and PBEsol then relaxed its atoms and its cell. The disorder is frozen in, and wasn't annealed. We didn't calculate whether the crystal would hold so much, or would hold it in this form, so a real film may instead have other defects, clusters or a second phase.", "our tests": "We compared about 680 of our results with about 3 defects for each 100 sites, in PBEsol, with the dilute limit by another method and program, which they needn't match exactly. In hosts with ample carriers, about 530 defects with no spin gave a median of 0.99 times that limit, with four fifths between 0.78 and 1.22 times, and all between 0.3 and 2.5. Another 70 weak scatterers, whose limit is under 5 µΩ·cm, gave 0.8 to 2.3 times, and 34 that were run with spin 0.2 to 1.9. In semimetals and other hosts with few carriers, 46 gave 0.1 to 3.3 times. That leaves out the cases that we call unresolved and ten whose guests lay in another place, and no larger amount was compared. The functionals share these errors, so their spread is no bound on them.", "lab check": "This method narrowly passed its lab check on crystals. r²SCAN (or PBEsol, for three with moments) was off by a factor of 1.32 on average, where our limit for passing is 1.35, against the measured residual resistivities of 21 crystals with 2 to 26% of vacancies or solutes. It gave 0.6 to 1.3 times the measured value, but 3.5 times for one nitride whose perfect crystal is unstable. It put in the right order all ten pairs that differ only in amount, and whose measured values differ by over 20%. None had interstitials or exchanged atoms, and none was of NiAl, TiN, Ru, Mo, Rh or Ir.", "results": {"r²SCAN": {"the residual resistivity, in µΩ·cm": 69.4, "the same from each cell alone, µΩ·cm": [71.1, 69.6, 67.5], "the same from η of 0.2 to 0.6 eV, µΩ·cm": 71.0, "the same for the perfect crystal, which should give zero, µΩ·cm": 0.1, "states at the Fermi level, per eV and atom": 0.56, "the perfect crystal's states there": 0.52}, "PBEsol": {"the residual resistivity, in µΩ·cm": 67.5, "the same from each cell alone, µΩ·cm": [68.4, 67.9, 66.2], "the same from η of 0.2 to 0.6 eV, µΩ·cm": 69.0, "the same for the perfect crystal, which should give zero, µΩ·cm": 0.1, "states at the Fermi level, per eV and atom": 0.61, "the perfect crystal's states there": 0.57}, "LDA": {"the residual resistivity, in µΩ·cm": 66.6, "the same from each cell alone, µΩ·cm": [67.4, 66.7, 65.6], "the same from η of 0.2 to 0.6 eV, µΩ·cm": 68.0, "the same for the perfect crystal, which should give zero, µΩ·cm": 0.1, "states at the Fermi level, per eV and atom": 0.61, "the perfect crystal's states there": 0.57}}, "the methods' range, as % of their mean": 4, "the resistivity over the number of defects for each 100 of all the sites, µΩ·cm": {"r²SCAN": 5.8, "PBEsol": 5.6, "LDA": 5.5}, "each element's rough share of the states at the Fermi level within the atoms' spheres, in r²SCAN, %": {"Mo": 97, "Zn": 3}, "the relaxed cells, in PBEsol": {"density, g/cm³": 10.2, "the perfect crystal's density, g/cm³": 10.5, "swelling over the perfect crystal with as many sites, % by volume (unsure by 0.5 points or more)": -1.2, "the largest principal strain of any cell against the perfect crystal, at equal volumes, % (unsure by up to 2 points)": 0.3, "rms move of the atoms from their sites, Å": 0.05, "shortest and typical distance from an atom of the first element to the nearest of the second, Å": {"Zn–Zn": [2.61, 2.9], "Zn–Mo": [2.66, 2.7], "Mo–Mo": [2.59, 2.65]}}, "the first cell": {"vectors, Å": [[-3.093, -6.215, -12.463], [3.098, -12.415, 6.223], [-13.978, -1.551, 4.687]], "atoms, Å": [["Zn", -1.51, -13.97, -7.77], ["Zn", -12.42, -12.41, -6.2], ["Zn", -12.43, -18.64, 0.06], ["Zn", -9.32, -15.53, -3.06], ["Zn", -13.95, -14.0, -1.6], ["Zn", -9.32, -9.33, -6.25], ["Zn", -15.51, -9.29, -3.04], ["Zn", 0.03, -12.43, -3.14], ["Zn", -6.22, -15.51, 3.12], ["Zn", 0.03, -12.4, 0.01], ["Zn", -13.98, -7.78, -1.56], ["Zn", -12.49, -9.33, -0.04], ["Zn", -3.06, -6.22, -3.12], ["Zn", -3.09, -12.42, 3.13], ["Zn", -12.43, -9.33, 3.15], ["Zn", -10.85, -10.82, 4.69], ["Zn", -3.06, -6.21, 0.02], ["Zn", -6.24, -12.44, 6.21], ["Zn", -9.39, -6.22, 3.06], ["Zn", -6.17, -6.21, 3.11], ["Zn", -1.57, -1.55, -1.56], ["Zn", -9.33, -12.4, 9.31], ["Zn", -6.22, -9.26, 6.17], ["Zn", -1.61, -7.77, 4.66], ["Mo", -9.38, -18.6, -3.16], ["Mo", -7.76, -17.08, -4.67], ["Mo", -6.29, -15.54, -6.21], ["Mo", -6.24, -18.65, -3.14], ["Mo", -4.65, -17.08, -4.68], ["Mo", -3.1, -15.53, -6.21], ["Mo", -1.5, -17.07, -4.67], ["Mo", -13.95, -13.99, -4.63], ["Mo", -13.98, -17.06, -1.52], ["Mo", -12.38, -15.62, -3.14], ["Mo", -10.83, -13.96, -4.65], ["Mo", -9.37, -12.42, -6.28], ["Mo", -7.71, -10.87, -7.77], ["Mo", -6.2, -9.32, -9.33], ["Mo", -4.65, -7.76, -10.96], ["Mo", -10.86, -17.11, -1.51], ["Mo", -7.75, -13.95, -4.66], ["Mo", -6.23, -12.4, -6.23], ["Mo", -4.64, -10.91, -7.78], ["Mo", -3.1, -9.32, -9.35], ["Mo", -7.76, -17.11, -1.55], ["Mo", -6.27, -15.54, -3.1], ["Mo", -4.66, -13.97, -4.72], ["Mo", -3.1, -12.41, -6.22], ["Mo", -1.56, -10.85, -7.83], ["Mo", -4.67, -17.07, -1.57], ["Mo", -3.13, -15.52, -3.12], ["Mo", -1.58, -13.99, -4.73], ["Mo", -0.03, -15.44, -3.1], ["Mo", -15.51, -9.26, -6.17], ["Mo", -13.96, -7.8, -7.77], ["Mo", -13.97, -10.85, -4.65], ["Mo", -12.36, -9.38, -6.21], ["Mo", -10.9, -7.77, -7.8], ["Mo", -12.4, -12.45, -3.19], ["Mo", -10.85, -10.87, -4.62], ["Mo", -7.73, -7.74, -7.81], ["Mo", -6.22, -6.2, -9.35], ["Mo", -12.4, -15.59, 0.0], ["Mo", -10.94, -13.97, -1.53], ["Mo", -9.3, -12.47, -3.11], ["Mo", -7.74, -10.89, -4.65], ["Mo", -6.26, -9.31, -6.22], ["Mo", -4.6, -7.78, -7.81], ["Mo", -3.14, -6.2, -9.31], ["Mo", -10.86, -17.07, 1.59], ["Mo", -9.31, -15.53, -0.04], ["Mo", -7.75, -13.95, -1.53], ["Mo", -6.19, -12.43, -3.11], ["Mo", -4.65, -10.87, -4.67], ["Mo", -3.13, -9.33, -6.21], ["Mo", -7.78, -17.09, 1.53], ["Mo", -6.2, -15.54, 0.04], ["Mo", -4.66, -13.97, -1.58], ["Mo", -3.07, -12.4, -3.1], ["Mo", -1.57, -10.89, -4.7], ["Mo", -3.1, -15.52, -0.01], ["Mo", -1.58, -13.98, -1.56], ["Mo", 0.0, -15.46, 0.0], ["Mo", -13.93, -7.77, -4.62], ["Mo", -12.47, -6.25, -6.23], ["Mo", -13.99, -10.99, -1.56], ["Mo", -12.43, -9.36, -3.08], ["Mo", -10.88, -7.77, -4.66], ["Mo", -9.33, -6.27, -6.23], ["Mo", -12.38, -12.37, -0.02], ["Mo", -10.86, -10.88, -1.55], ["Mo", -9.32, -9.31, -3.15], ["Mo", -7.75, -7.76, -4.64], ["Mo", -6.2, -6.21, -6.23], ["Mo", -4.66, -4.66, -7.78], ["Mo", -12.37, -15.54, 3.14], ["Mo", -10.94, -13.98, 1.56], ["Mo", -9.31, -12.42, 0.02], ["Mo", -7.76, -10.86, -1.54], ["Mo", -6.2, -9.31, -3.09], ["Mo", -4.66, -7.77, -4.7], ["Mo", -3.09, -6.17, -6.16], ["Mo", -9.27, -15.51, 3.1], ["Mo", -7.8, -13.95, 1.55], ["Mo", -6.2, -12.41, 0.01], ["Mo", -4.64, -10.87, -1.56], ["Mo", -3.1, -9.26, -3.12], ["Mo", -1.5, -7.84, -4.69], ["Mo", -4.67, -13.96, 1.51], ["Mo", -3.08, -12.4, 0.05], ["Mo", -1.56, -10.85, -1.58], ["Mo", 0.0, -9.41, -3.11], ["Mo", -1.54, -14.0, 1.55], ["Mo", 1.57, -13.98, 1.61], ["Mo", -15.54, -6.22, -3.17], ["Mo", -12.4, -6.21, -3.11], ["Mo", -10.88, -7.77, -1.58], ["Mo", -9.29, -6.17, -3.09], ["Mo", -7.74, -4.68, -4.69], ["Mo", -12.38, -12.38, 3.09], ["Mo", -10.84, -10.88, 1.58], ["Mo", -9.34, -9.32, -0.02], ["Mo", -7.77, -7.75, -1.54], ["Mo", -6.15, -6.19, -3.1], ["Mo", -4.66, -4.65, -4.69], ["Mo", -10.93, -13.95, 4.67], ["Mo", -9.31, -12.39, 3.12], ["Mo", -7.76, -10.85, 1.57], ["Mo", -6.22, -9.31, 0.02], ["Mo", -4.66, -7.78, -1.55], ["Mo", -1.53, -4.64, -4.7], ["Mo", -9.33, -15.51, 6.22], ["Mo", -7.84, -13.96, 4.67], ["Mo", -6.17, -12.44, 3.16], ["Mo", -4.67, -10.86, 1.54], ["Mo", -3.09, -9.26, -0.02], ["Mo", -1.43, -7.78, -1.54], ["Mo", -4.61, -14.01, 4.71], ["Mo", -1.55, -10.82, 1.53], ["Mo", 0.03, -9.4, 0.02], ["Mo", -1.48, -13.96, 4.7], ["Mo", -0.08, -12.41, 3.07], ["Mo", -12.38, -12.39, 6.28], ["Mo", -13.97, -4.68, -1.54], ["Mo", -14.06, -7.76, 1.54], ["Mo", -12.41, -6.23, 0.03], ["Mo", -10.89, -4.68, -1.53], ["Mo", -10.93, -7.78, 1.51], ["Mo", -9.3, -6.19, 0.06], ["Mo", -7.74, -4.68, -1.54], ["Mo", -6.26, -3.06, -3.11], ["Mo", -9.34, -9.22, 3.09], ["Mo", -7.76, -7.78, 1.53], ["Mo", -6.16, -6.21, 0.05], ["Mo", -4.67, -4.64, -1.55], ["Mo", -3.14, -3.17, -3.11], ["Mo", -10.91, -13.97, 7.75], ["Mo", -9.24, -12.41, 6.29], ["Mo", -7.85, -10.83, 4.63], ["Mo", -6.23, -9.26, 3.18], ["Mo", -4.64, -7.81, 1.57], ["Mo", -1.49, -4.59, -1.56], ["Mo", -7.77, -14.02, 7.81], ["Mo", -4.67, -10.84, 4.65], ["Mo", -3.13, -9.38, 3.09], ["Mo", -1.51, -7.77, 1.62], ["Mo", -0.06, -6.22, 0.01], ["Mo", -3.17, -12.42, 6.19], ["Mo", -1.52, -10.79, 4.67], ["Mo", 0.0, -9.34, 3.12], ["Mo", -0.05, -12.4, 6.24], ["Mo", 1.62, -10.85, 4.67], ["Mo", -13.96, -4.68, 1.57], ["Mo", -12.37, -6.24, 3.14], ["Mo", -10.91, -4.64, 1.54], ["Mo", -9.32, -3.06, -0.05], ["Mo", -12.42, -9.28, 6.28], ["Mo", -10.91, -7.78, 4.73], ["Mo", -7.77, -4.63, 1.53], ["Mo", -6.22, -3.1, 0.01], ["Mo", -10.88, -10.84, 7.72], ["Mo", -9.25, -9.23, 6.23], ["Mo", -7.81, -7.72, 4.62], ["Mo", -4.65, -4.61, 1.55], ["Mo", -3.12, -3.16, 0.02], ["Mo", -7.77, -10.81, 7.75], ["Mo", -4.56, -7.74, 4.69], ["Mo", -3.17, -6.2, 3.05], ["Mo", -1.5, -4.63, 1.59], ["Mo", 0.02, -3.12, 0.02], ["Mo", -0.01, -6.2, 3.11], ["Mo", -12.49, -3.07, 3.13], ["Mo", -12.35, -6.18, 6.24], ["Mo", -10.89, -4.63, 4.68], ["Mo", -9.35, -3.15, 3.1], ["Mo", -7.77, -1.56, 1.6], ["Mo", -7.82, -4.67, 4.63], ["Mo", -6.22, -3.16, 3.17], ["Mo", -4.67, -1.54, 1.56], ["Mo", -3.11, -6.21, -12.43]]}, "run_times": ["relaxations with the learned potential PET-MAD, and not DFT, 4 runs (200 atoms): 30 to 41 s each on 4 vCPUs (AMD EPYC).", "PBEsol relaxation, in VASP, 8 runs (200 atoms): 509 to 3,105 s each on 32 vCPUs (AMD EPYC, Intel Xeon).", "r²SCAN single point with optical matrix elements, in VASP, 6 runs (200 atoms): 2,181 to 5,140 s each on 32 vCPUs (AMD EPYC).", "PBEsol single point with optical matrix elements, in VASP, 6 runs (200 atoms): 1,168 to 3,401 s each on 32 vCPUs (AMD EPYC, Intel Xeon).", "LDA single point with optical matrix elements, in VASP, 6 runs (200 atoms): 1,130 to 4,195 s each on 32 vCPUs (AMD EPYC)."]}